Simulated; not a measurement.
{"formula": "Zn2TeO5", "space_group": "C2/c", "property": "refractive index and optical absorption", "method": {"name": "r²SCAN by independent particles, moved to HSE06's gap, without excitons, local fields, phonons or spin–orbit coupling", "program": "dft", "known_error": "In our tests on 54 crystals with direct gaps over 1.2 eV, it missed the refractive index measured below the gap by 3% on average, while Abbe numbers were about a quarter too high, and absorption near the edge was often only half the measured."}, "notes": ["If p, d or f levels of Te form a band edge, spin–orbit coupling mixes them, which can brighten a weak or forbidden transition, though not one that parity forbids, and can shrink the spread between polarisations.", "The onsets share the error of HSE06's gap. In our tests on 31 oxides and halides of Zn, Cd, Ga, In, Ge, Sn or Sb, HSE06's gap was nearly always narrower than the measured one, by 0.55 eV on average.", "The remaining notes are on the crystal's structure and ground state.", "The gap of an oxide of Zn, Cd, In or tetravalent Sn in r²SCAN is often half the real one."], "structure": {"cell": {"a": 10.284, "b": 5.198, "c": 7.172, "beta": 111.28}, "sites": [["Zn", "8f", 0.1408, 0.4835, 0.2378], ["Te", "4a", 0, 0, 0], ["O", "4e", 0, 0.8287, 0.25], ["O", "8f", 0.0823, 0.3157, 0.4611], ["O", "8f", 0.178, 0.1466, 0.1374]], "relaxed_in": "r²SCAN", "starting_structure": "a calculated one from the Alexandria database"}, "values": {"refractive_index_at_long_wavelengths": 1.96, "electronic_permittivity": 3.83, "refractive_index_at_589_nm": 2.0, "refractive_index_at_589_nm_by_polarisation": {"at 23° from c": 1.98, "at 44° from a": 2.0, "along b": 2.02}, "birefringence_at_long_wavelengths": 0.049, "birefringence_at_589_nm": 0.046, "abbe_number": 30, "onset_of_direct_absorption_at_1_per_μm_eV": 3.74, "onset_above_band_gap_eV": 0.63, "onset_of_direct_absorption_at_10_per_μm_eV": 4.53, "direct_absorption_at_589_nm_per_μm": 0, "efficiency_of_an_ideal_solar_cell_0.5_μm_thick_by_direct_absorption_percent": 0.6}, "ground_state": {"method": "r²SCAN", "program": "dft", "energy_above_hull_meV_per_atom": 20, "magnetic_order": "none"}, "notes_on_the_results": {"notes": ["Every transition is moved up by 1.27 eV, which makes the least direct gap 3.27 eV, as in HSE06. The band gap in HSE06 is 3.11 eV, and without phonons nothing is absorbed between the two.", "The transition across r²SCAN's least direct gap, at Γ, is forbidden or nearly so: its Kane energy 2|p|²/m is under 0.01 eV. The first transition at that point whose mean Kane energy is 1 eV or more lies 0.46 eV higher.", "Direct absorption that is under 1 per μm, but can still matter in a thick piece, begins at the least direct gap of 3.27 eV.", "Some polarisation reaches 1 per μm at 3.72 eV, and at 4.01 eV all of them do, a spread of 0.29 eV. The first polarisation lies at 9° from c and the last at 37° from a, 83° apart.", "Up to 10 eV, the mean ε₂, smoothed, has a peak of 2.1 at 6.1 eV.", "Sunlight (AM1.5G) offers 1.3 mA/cm² above the band gap of 3.11 eV, of which a film 500 nm thick on a mirror, with no reflection at its front, absorbs 0.2 by direct transitions. With only the radiative loss of a perfect absorber with that gap, a film's efficiency would be 0.6%."]}, "run_times": {"this_property": ["HSE06 single point with band energies (16 atoms, 60 k-points, bands at 5 k-points): 29 s on 16 vCPUs (AMD EPYC).", "r²SCAN single point with independent-particle optics, 2 runs (16 atoms, 100 k-points): 17 s (1 k-point for the optics, 22 empty bands) and 5.2 min (42 empty bands) on 4 vCPUs (AMD EPYC).", "Together these used 30 vCPU-minutes."]}}